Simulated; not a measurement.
{"formula": "TmCd2SbO6", "space_group": "R3", "property": "relaxed structure and formation energy", "method": {"name": "r²SCAN", "program": "our DFT code", "known_error": "On compounds of trivalent lanthanides with 4f in the core in our tests, it missed measured volumes by 1.5% and five formation enthalpies by 0.1 eV per atom on average. Its competing phases and elements may have used any of our builds. Put on one zero, their energies agreed within 0.13 meV per atom in nine of ten, but about one magnetic run in fifty ended in another state."}, "notes": ["A learned potential took the relaxation's first steps, and DFT finished it. No distortion of lower symmetry was looked for, except any that an order of spins or orbitals brings, so the crystal may be unstable against one.", "The values with spin–orbit coupling rest on a further run, with no atom moved. All the others leave it out.", "The hull is built from a list of measured and predicted phases of these elements, in the same method. Most of those were relaxed by a learned potential and then loosely by DFT, which in a few left the potential's cell as it was.", "A label such as Cd1 counts that element's sites, in the structure's order.", "Our list of phases has no other structure of this formula, so none was compared.", "Tm is calculated as trivalent, with its 4f electrons held in the core, so their moment and levels are left out. Its PAW file is pslibrary's, regenerated with an added f projector that was set by agreement with VASP.", "Holding 4f in the core leaves false steps in formation energy from one lanthanide to the next. In our tests against measurement, and relative to La₂O₃, the sesquioxides in plain r²SCAN are bound too weakly by 0.4 eV for each Pr, 0.25 for Nd and 0.1 for Sm, and too strongly by up to 0.1 for Tb to Er and 0.2 for Tm. Gd's and Lu's, with 4f in the valence, are 0.15 and 0.2 too weak on that scale. The steps are smaller in alloys. The energy above the hull mostly cancels these steps. A frozen 4f shell overstates the lanthanides' contraction. In our r²SCAN tests against measured cells, insulators' volumes were typically 2% too large with Pr or Nd and 1 to 2% too small with Dy to Tm, against 0.5% too large with Y, La or Lu. Tm's empty 4f level may really lie below the conduction band, and narrow the gap.", "The gap in r²SCAN is usually too narrow, unless a real 4f level lies inside it.", "Its values with spin–orbit coupling are our DFT code's without it, plus the changes that VASP finds in r²SCAN, since our DFT code can't add it with our PAW files that hold 4f electrons in the core."], "values": {"formation_energy_eV_per_atom": -2.126, "energy_above_hull_meV_per_atom": 0, "band_gap_eV": 2.46, "gap_is_direct": true, "least_direct_gap_eV": 2.46, "density_g_per_cm3": 7.88, "volume_Å3_per_atom": 12.88, "magnetic_order_without_4f_moments": "none", "formation_energy_with_spin_orbit_eV_per_atom": -2.117, "band_gap_with_spin_orbit_eV": 2.45, "least_direct_gap_with_spin_orbit_eV": 2.45, "dimensions_of_bonding": 3, "is_polar": true, "nearest_neighbours_Å": {"Sb–O": 1.98, "Tm–O": 2.18, "Cd–O": 2.21}, "neighbours": {"Tm": "6 O (3 at 2.18 and 3 at 2.25 Å) [TmO₆ octahedron, angles 85 to 97°]", "Cd1": "6 O (3 at 2.21 and 3 at 2.53 Å)", "Cd2": "6 O (3 at 2.23 and 3 at 2.54 Å)", "Sb": "6 O (3 at 1.98 and 3 at 2.01 Å) [SbO₆ octahedron, angles 86 to 95°]", "O1": "1 Sb at 2.01 Å, 1 Tm at 2.18 Å and 2 Cd at 2.21 and 2.54 Å", "O2": "1 Sb at 1.98 Å, 2 Cd at 2.23 and 2.53 Å and 1 Tm at 2.25 Å"}, "shortest_distances_of_other_pairs_Å": {"Cd–Sb": 3.23, "Tm–Cd": 3.23, "Tm–Sb": 3.97, "Cd–Cd": 3.98}, "lowest_mixture_of_other_formulas": [{"formula": "Cd2Sb2O7", "space_group": "Fd-3m", "share_of_atoms": 0.367, "formation_energy_eV_per_atom": -1.547, "structure_is_from": "the Materials Project"}, {"formula": "Tm3SbO7", "space_group": "P-1", "share_of_atoms": 0.367, "formation_energy_eV_per_atom": -3.322, "structure_is_by_analogy": true}, {"formula": "CdO", "space_group": "Fm-3m", "share_of_atoms": 0.267, "formation_energy_eV_per_atom": -1.257, "structure_is_from": "the Materials Project"}], "energy_above_that_mixture_meV_per_atom": -6}, "structure": {"cell": {"a": 5.568, "c": 14.394}, "sites": [["Tm", "3a", 0, 0, 0], ["Cd", "3a", 0, 0, 0.2247], ["Cd", "3a", 0, 0, 0.7285], ["Sb", "3a", 0, 0, 0.5043], ["O", "9b", 0.0335, 0.6301, 0.2571], ["O", "9b", 0.0608, 0.3418, 0.0979]], "relaxed_in": "r²SCAN", "before_relaxation": {"source": "a calculated one from the Alexandria database", "space_group": "R3", "cell": {"a": 5.632, "c": 14.611}, "sites": [["Tm", "3a", 0, 0, 0], ["Cd", "3a", 0, 0, 0.224], ["Cd", "3a", 0, 0, 0.7285], ["Sb", "3a", 0, 0, 0.5044], ["O", "9b", 0.0323, 0.6286, 0.2571], ["O", "9b", 0.0611, 0.341, 0.0978]]}}, "notes_on_the_results": {"notes": ["Through its 6 O, Tm shares a face with 1 Cd, edges with 3 Cd, and corners with 3 Cd and 6 Sb. Through its 6 O, Cd1 shares a face with 1 Tm, edges with 3 Sb, and corners with 3 Tm and 6 Cd (Cd–O–Cd 113 to 117°). Through its 6 O, Cd2 shares a face with 1 Sb, edges with 3 Tm, and corners with 6 Cd (Cd–O–Cd 113 to 117°) and 3 Sb. Through its 6 O, Sb shares a face with 1 Cd, edges with 3 Cd, and corners with 6 Tm and 3 Cd.", "The formation energy is relative to hcp Tm (taken without spin, though weak 5d moments would lower that metal by about 25 meV per atom in r²SCAN with 4f frozen), hcp Cd, rhombohedral Sb and O₂ molecules.", "The relaxed crystal is itself among the listed phases, one from Alexandria.", "No moments survive from a start with parallel spins.", "The band gap is direct, at Γ.", "In VASP's r²SCAN, the gap with spin–orbit coupling is 2.43 eV, against 2.45 eV without it."]}, "run_times": {"relaxation_and_ground_state": ["The learned potential PET-OMat, first guess at the structure, which DFT may not use (10 atoms): 7 s on 4 vCPUs (AMD EPYC).", "Our DFT code, r²SCAN single point, 2 runs (10 atoms): 15 s (4×4×4 k-mesh, spin-polarised) and 27 s (7×7×7 k-mesh) on 4 vCPUs (Intel Xeon).", "Our DFT code, r²SCAN relaxation (10 atoms, 4×4×4 k-mesh, 6 steps): 16 s on 4 vCPUs (Intel Xeon).", "Our DFT code, r²SCAN single point with band energies, 2 runs (10 atoms, 4×4×4 k-mesh): 12 s (bands at 3 k-points) and 22 s (bands at 88 k-points) on 4 vCPUs (Intel Xeon)."]}}